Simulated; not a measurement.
{"formula": "K2PdS8O26", "space_group": "P-1", "property": "Bader charges", "method": {"name": "r²SCAN, with Bader's analysis of the density", "program": "our DFT code", "known_error": "In our tests on over 100 crystals, our DFT code's and VASP's mean charges of an element differed by 0.01 e in the median, and by about 0.3 e at most, in perchlorates, where our DFT code's match a calculation with all the electrons."}, "notes": ["Sites are numbered by element in the order of the structure's list, and are given only where an element's atoms differ by 0.05 e or more.", "A Bader charge is not an oxidation state: in a salt it's usually smaller, and in an alloy it also counts how the atoms share the space.", "Our own script averages the atoms' charges, and gives any maximum of the density on a bond between two like atoms of a non-metal or metalloid to those atoms.", "The remaining notes are on the crystal's structure and ground state.", "In our tests on compounds of Rh, Ir, Pd, Pt or Au with oxygen or a halogen, the gap in r²SCAN was typically 30 to 50% narrower than HSE06's, which may itself be too wide."], "caution": "The crystal's structure or ground state is in some doubt; see the notes after the results.", "structure": {"cell": {"a": 7.427, "b": 8.743, "c": 8.993, "alpha": 79.04, "beta": 90.18, "gamma": 71.87}, "sites": [["K", "2i", 0.3737, 0.7329, 0.6461], ["Pd", "1a", 0, 0, 0], ["S", "2i", 0.1292, 0.6838, 0.2725], ["S", "2i", 0.1706, 0.1741, 0.2048], ["S", "2i", 0.2784, 0.2205, 0.6884], ["S", "2i", 0.3752, 0.3071, 0.9675], ["O", "2i", 0.0207, 0.7535, 0.7623], ["O", "2i", 0.083, 0.3573, 0.6822], ["O", "2i", 0.089, 0.7616, 0.1097], ["O", "2i", 0.149, 0.7863, 0.373], ["O", "2i", 0.1937, 0.3291, 0.0588], ["O", "2i", 0.2041, 0.0348, 0.1252], ["O", "2i", 0.2538, 0.5194, 0.2939], ["O", "2i", 0.2574, 0.071, 0.6653], ["O", "2i", 0.3219, 0.1457, 0.3146], ["O", "2i", 0.3547, 0.46, 0.87], ["O", "2i", 0.3505, 0.1766, 0.8672], ["O", "2i", 0.4009, 0.2956, 0.605], ["O", "2i", 0.4578, 0.7813, 0.9375]], "relaxed_in": "r²SCAN", "starting_structure": "a calculated one from the Materials Project"}, "values": {"mean_charges_e": {"K": 0.93, "Pd": 1.08, "S": 3.9, "O": -1.31}, "charges_of_unlike_sites_e": {"S1": 3.87, "S2": 3.87, "S3": 3.94, "S4": 3.93, "O1": -1.35, "O2": -1.23, "O3": -1.28, "O4": -1.36, "O5": -1.23, "O6": -1.27, "O7": -1.35, "O8": -1.35, "O9": -1.35, "O10": -1.35, "O11": -1.28, "O12": -1.35, "O13": -1.35}, "mean_basin_volumes_Å3": {"K": 20.4, "Pd": 18.5, "S": 4.1, "O": 16.7}}, "ground_state": {"method": "r²SCAN", "program": "our DFT code", "energy_above_hull_meV_per_atom": 0, "magnetic_order": "none"}, "notes_on_the_results": {"notes": ["The basins leave out 3% of the cell, where the density is under 0.001 electrons per bohr³.", "The remaining notes are on the crystal's structure and ground state.", "The crystal's relaxation moved far from the starting structure."]}, "run_times": {"this_property": ["Our DFT code, r²SCAN single point with Bader charges (37 atoms, 80 k-points): 33 s on 16 vCPUs (AMD EPYC)."]}}